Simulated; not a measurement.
{"formula": "Tl2PbTcCl8", "space_group": "P-1", "property": "band gap", "method": {"name": "HSE06, without phonons or spin–orbit coupling", "program": "dft", "known_error": "In our one test on a magnet of a 4d or 5d metal HSE06's gap was about 2 eV wider than the measured one, and in 44 magnetic insulators of 3d metals it missed by 0.7 eV on average."}, "notes": ["Whether the gap is direct is judged in the zone of the magnetic cell, which is twice as large as the crystal's primitive cell and folds its bands.", "Spin–orbit coupling, which is left out, may change this gap.", "The remaining notes are on the crystal's structure and ground state.", "r²SCAN+rVV10 can choose the wrong magnetic order, or give one to a crystal that really has none."], "caution": "The crystal's structure or ground state is in some doubt; see the notes after the results.", "values": {"band_gap_eV": 2.3, "gap_type": "indirect, but nearly direct", "least_direct_gap_eV": 2.32, "band_gap_with_spin_orbit_eV": null}, "structure": {"cell": {"a": 6.401, "b": 6.705, "c": 8.227, "alpha": 78.41, "beta": 75.88, "gamma": 87.32}, "sites": [["Tl", "2i", 0.4297, 0.4816, 0.2872], ["Pb", "1a", 0, 0, 0], ["Tc", "1b", 0, 0, 0.5], ["Cl", "2i", 0.1047, 0.6682, 0.593], ["Cl", "2i", 0.2411, 0.1227, 0.6377], ["Cl", "2i", 0.2745, 0.0353, 0.2415], ["Cl", "2i", 0.2347, 0.6383, 0.0024]], "relaxed_in": "r²SCAN+rVV10", "starting_structure": "a calculated one from the Alexandria database"}, "ground_state": {"method": "r²SCAN+rVV10", "program": "dft", "energy_above_hull_meV_per_atom": 103, "band_gap_eV": 1.54, "band_gap_with_spin_orbit_eV": 1.5, "magnetic_order": "antiferromagnetic"}, "notes_on_the_results": {"notes": ["HSE06 with spin–orbit coupling isn't set up here for magnets. The change that the coupling makes in r²SCAN+rVV10 would leave a gap of 2.26 eV, but what it does to this partly filled shell there needn't hold in HSE06.", "The remaining notes are on the crystal's structure and ground state.", "The crystal's relaxation moved far from the starting structure."]}, "run_times": {"this_property": ["HSE06 single point with band energies (24 atoms, 18 k-points, bands at 8 k-points, spin-polarised): 88 s on 32 vCPUs (Intel Xeon)."]}}